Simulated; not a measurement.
{"title": "O₃ breaking its O–O bond, on bare cubic TaN(100), distorted", "sort": "an etchant's dissociation", "process": "chemical etching, by neutral molecules or atoms in a vacuum, with no ions, light or solvent", "equation": "the surface + O₃(g) → O (on 1 Ta) + O₂ (on 2 Ta)", "notation": "A star marks an atom that is bound to the rest of the solid, a dot a dangling bond, and (g) one molecule or atom in the gas.", "surface": "bare cubic TaN(100), distorted.", "molecules": ["O₃, ozone"], "series": [{"series": "A molecule breaks one of its bonds on a bare surface (the surface: bare cubic TaN(100), distorted)", "what_changes": "the etchant", "here": "O₃"}, {"series": "A molecule breaks one of its bonds on a bare surface (the etchant: O₃)", "what_changes": "the surface and its site", "here": "bare cubic TaN(100), distorted"}], "method": {"slab": "The slab was cut from the bulk crystal, with 3 atomic layers. The lowest is held at the bulk's places. The best arrangements from annealing with the learned potential PET-MAD-S were at most 0.01 eV lower in DFT. For this record DFT relaxed all but the 32 held atoms of the slab's 96 (Ta₄₈N₄₈), in a periodic cell of 12.41 by 12.41 Å at 90° (1.54 nm²) that is 20 Å high.", "dft": "Plane-wave PAW DFT, with a cutoff of 540 eV (around which the plane waves fade out), a 3×3 mesh of k-points centred on Γ, Gaussian smearing of 0.2 eV and a dipole correction. Each gas is one molecule in a box, at the same cutoff. Structures were converged on r²SCAN+rVV10's own forces, to 0.03 eV/Å unless a doubt says otherwise, by our optimiser, in which a learned potential only chooses the next point. Each energy is then a single point with a search for lower electronic states, magnetic ones included. The values in rev-vdW-DF2 and RPBE are such single points on r²SCAN+rVV10's structures, and not those methods' own minima or saddles. RPBE has no dispersion term, so can put a state that dispersion binds, as it does a large adsorbed molecule, far too high.", "search": "Paths were searched with the potential PET-MAD (PET-MAD-S 1.6, learned from r²SCAN without spin), with D3(BJ) added. From 8 choices of reacting atoms it relaxed 121 poses with the bonds half made, tried to climb from 20 of them to saddles, and drove the bonds from 10 other starts, and found 12 paths, repeats included. The choices were of these sorts: with only O drawn to Ta; with O drawn to Ta and O to N; with O drawn to Ta and O to Ta. One of the lowest paths was then tried in DFT. A lower path, or another reaction altogether, may exist. Any barrier between the gas and the path's start wasn't searched for in DFT. Beside those counts, a second search from 32 new starts, with another learned potential, offered DFT no further path. The lowest product was sought from poses of the whole gas, and then by 532 relaxations in another learned potential, with the fragments set down at random sites or as in like cases' products. DFT relaxed 6 of the forms that those searches gave. The times that are listed leave out those searches' runs on the potentials.", "zero_point_terms": "They are harmonic, from the vibrations of 9 atoms at and around the reacting bonds, with all the others held.", "warnings": "The optimiser's points go through the program's interface for dynamics, which can warn of a trajectory's energy whenever the search jumps to an unrelated structure. A real change of electronic state at a given structure shows against its single point, and is then listed as a doubt."}, "known_errors": ["This sort of step hasn't been checked against measurements. Where 17 saddles from the same search were set against experiments, mostly for small molecules on silicon and metals, r²SCAN+rVV10's energy from the gas was off by 0.38 eV on average (70% of their mean size), and too low in 16. In a related check of 14 measured bonds of H, O, Cl and I atoms to metals, r²SCAN+rVV10 overbound by a mean 12% (28% in the four with a halogen), where RPBE erred by 5%.", "In a random 44 steps with a whole barrier, a harder search from another seed moved that by a mean 0.04 eV (3%), and lowered no highest saddle by over 0.05 eV, but in two it found only a barrier 0.3 or 0.5 eV (5 or 48%) higher. Of eight with a partial or stray path, it lowered one by 1.05 eV (75% of those barriers' mean). Of 11 with no barrier, it gave a saddle in one. ", "Energies are electronic ones, extrapolated to no smearing, with no zero-point, thermal or entropy terms and no spin–orbit coupling. They hold for this slab and coverage, and the slab's size wasn't varied for this case."], "doubts": ["Real cubic TaN has vacancies. This perfect, thin slab distorts, which lifts one top N in four and lowers the energy by about 0.17 eV for each top Ta. That pattern is this cell's, not a measured one, and an adsorbate can change it.", "Some of these results are doubtful; see the notes after them."], "reacting_bonds": {"mechanism_searched": "One O–O bond parts. The halves were drawn towards open atoms of the surface, but are free to end anywhere, or to part further.", "site_and_mechanism": "with only O drawn to Ta", "bonds_to_break": ["O97–O98"], "pairs_that_the_search_drew_together": ["Ta65–O97"]}, "outcome": "No barrier was found along this path. DFT followed it downhill to the reacted state. It starts 5.93 eV below the reactants apart, with the gas's nearest atom 1.9 Å from one of the surface's. That took a rough scan of the bonds' lengths out of a shallow minimum, which rose by no more than 0.01 eV. The lowest product found with no other bond of the gas parted and the slab much as it was is another form of O (on 1 Ta) + O₂ (on 2 Ta). DFT also met a lower product, in which the slab has rebuilt, with its atoms moving by up to 1.3 Å, for a reaction energy of -11.05 eV in r²SCAN+rVV10.", "values": [{"quantity": "barrier from the path's start to its end", "definition": "No saddle was found, in r²SCAN+rVV10. The other methods didn't test that.", "eV": {"r²SCAN+rVV10": 0.0}}, {"quantity": "adsorption energy", "definition": "The energy of the path's start less that of the reactants apart. It's negative where the gas binds, before it reacts. Only places near the reacting sites were searched.", "eV": {"r²SCAN+rVV10": -5.93, "rev-vdW-DF2": -5.09, "RPBE": -4.16}, "agreement": "The slab's 2 methods with dispersion agree on the sign, and span 0.84 eV, or 14% of r²SCAN+rVV10's value. RPBE, without dispersion, has the same sign as r²SCAN+rVV10.", "zero_point_term_to_add_eV": {"r²SCAN+rVV10": 0.07}}, {"quantity": "reaction energy", "definition": "The energy of the path's end less that of the reactants apart. It's negative where the step releases energy. The product is the minimum in which this path ends, and may not be the lowest.", "eV": {"r²SCAN+rVV10": -9.87, "rev-vdW-DF2": -8.82, "RPBE": -7.91}, "agreement": "The slab's 2 methods with dispersion agree on the sign, and span 1.05 eV, or 11% of r²SCAN+rVV10's value. RPBE, without dispersion, has the same sign as r²SCAN+rVV10.", "zero_point_term_to_add_eV": {"r²SCAN+rVV10": 0.08}}, {"quantity": "reaction energy to the lowest product found", "definition": "The energy of the same bond's splitting, to the lowest product of a separate search over sites and conformers, which a learned potential proposed and DFT relaxed. No path to that product was calculated. This case's series take this value. In it O97 is bonded to Ta65; O98 is bonded to O99 and Ta69.", "eV": {"r²SCAN+rVV10": -10.27, "rev-vdW-DF2": -9.38, "RPBE": -8.62}, "agreement": "The slab's 2 methods with dispersion agree on the sign, and span 0.89 eV, or 9% of r²SCAN+rVV10's value. RPBE, without dispersion, has the same sign as r²SCAN+rVV10."}], "notes": ["DFT's first path had no barrier, and ended on the surface, before anything left, at -8.24 eV from the reactants apart in r²SCAN+rVV10. It then tried the proposed paths whose products the potential put lower. This record gives the second path. The first's end, which may have reacted further, lies at -8.24 eV.", "rev-vdW-DF2's values are less sure, since the program warned of the path's start (density in vacuum).", "In rev-vdW-DF2 the atoms' moments differ much from r²SCAN+rVV10's in the surface before the step, the path's start and the path's end.", "RPBE's values are less sure, since the program warned of the path's start (density in vacuum).", "In RPBE the atoms' moments differ much from r²SCAN+rVV10's in the surface before the step, the path's start and the path's end."], "states": {"about": "All of these are r²SCAN+rVV10's, unless a key names another method. An atom's number is its place in the cell, and a bonded neighbour is any atom within about 1.3 times the sum of the covalent radii, which at a saddle can be a mere contact. Energies count from the surface before the step, with any arriving gas far away. Atoms' moments are Hirshfeld's. Where a molecule has no bound empty level, its LUMO is a state of its box. A d band's centre is taken from 10 eV below the Fermi level to 5 eV above. The dipole is the whole cell's, and is positive where its positive end is on top.", "in_order": [{"state": "the surface before the step", "is": "a minimum", "bonded_neighbours_Å": {"Ta65": "N49 2.13, N81 2.15, N84 2.21, N93 2.26, N96 2.31"}, "bader_charges_e": {"Ta65": 1.81}, "moments_muB": {"cell": 0.12, "Ta65": 0.01}, "work_function_eV": 3.34, "d_band_centres_from_the_fermi_level_eV": {"Ta65": -0.02}, "dipole_e_Å": 0.33}, {"state": "the arriving gas", "is": "a molecule of O₃", "lengths_Å": {"O97–O98": 1.27}, "bonded_neighbours_Å": {"O97": "O98 1.27", "O98": "O99 1.27, O97 1.27"}, "bader_charges_e": {"O97": -0.1, "O98": 0.21}, "moments_muB": {"molecule": 0.0, "O97": -0.34, "O99": 0.34}, "homo_lumo_gap_eV": {"r²SCAN+rVV10": 2.37}}, {"state": "the path's start", "is": "a minimum", "energy_eV": -5.93, "lengths_Å": {"O97–O98": 1.46, "Ta65–O97": 1.94}, "bonded_neighbours_Å": {"Ta65": "O97 1.94, N84 2.20, N81 2.22, N96 2.24, N93 2.36, N49 2.38", "O97": "O98 1.46, Ta65 1.94", "O98": "O99 1.45, O97 1.46"}, "bader_charges_e": {"Ta65": 2.09, "O97": -0.63, "O98": -0.04, "sum over the atoms from the gas": -1.29}, "moments_muB": {"cell": -0.63, "Ta65": 0.0, "O97": 0.0, "O98": 0.0}, "work_function_eV": 3.89, "dipole_e_Å": -0.12, "other_bonds_since_the_reactants": "Ta68–O99 formed"}, {"state": "the path's end", "is": "a minimum", "energy_eV": -9.87, "lengths_Å": {"O97–O98": 3.93, "Ta65–O97": 1.71}, "bonded_neighbours_Å": {"Ta65": "O97 1.71, N84 2.18, N93 2.21, N96 2.21, N81 2.25, N49 2.73", "O97": "Ta65 1.71", "O98": "O99 1.46, Ta72 1.96"}, "bader_charges_e": {"Ta65": 2.5, "O97": -0.96, "O98": -0.59, "sum over the atoms from the gas": -2.11}, "moments_muB": {"cell": -0.66, "Ta65": -0.01, "O97": 0.0, "O98": 0.0}, "work_function_eV": 4.16, "dipole_e_Å": -0.34, "other_bonds_since_the_reactants": "Ta68–O99 and Ta72–O98 formed, and N49–Ta65 parted"}]}, "structures": {"about": "Positions in Å of the reacting groups and the atoms that hold them, with the vacuum along +z. The minima and saddles are r²SCAN+rVV10's. The slab is periodic in its plane, so two bonded atoms may be printed a cell apart.", "the path's start": "N49 4.66 4.88 8.11; Ta65 4.74 4.53 10.46; Ta68 4.75 1.67 10.44; Ta72 7.87 1.59 10.18; N81 6.19 6.22 10.48; N84 6.39 3.07 10.60; N93 3.09 6.22 10.34; N96 3.03 3.10 10.27; O97 4.59 4.29 12.38; O98 5.04 3.07 13.06; O99 4.59 1.89 12.36", "the path's end": "N49 4.66 4.81 8.14; Ta65 4.62 4.68 10.87; Ta68 4.77 1.63 10.35; Ta72 7.67 1.59 10.42; N81 6.18 6.23 10.44; N84 6.19 3.28 10.31; N93 3.12 6.20 10.33; N96 3.12 3.13 10.38; O97 4.59 4.72 12.58; O98 6.90 1.56 12.23; O99 5.45 1.53 12.22"}, "notes_on_the_results": {"doubts": ["The program warned of the electronic state or energy of the path's start (density in vacuum)."]}, "run_times": ["search for the step's paths with the learned potential PET-MAD and D3(BJ) (99 atoms): 1,143 s on 16 vCPUs (AMD EPYC).", "starts for a second search with the learned potential PET-MAD and D3(BJ) (99 atoms): 318 s on 8 vCPUs (AMD EPYC).", "searches for saddles and their ends with a learned potential, and not DFT (99 atoms): 18 s on one shared H100.", "r²SCAN+rVV10 relaxation, with the learned potential PET-MAD choosing the steps, 2 runs (96 atoms): 548 to 1,146 s each on 16 vCPUs (AMD EPYC, Intel Xeon).", "r²SCAN+rVV10 single point, with a search for lower electronic states, 2 runs (96 atoms): 9,412 to 16,690 s each on 16 vCPUs (AMD EPYC, Intel Xeon).", "r²SCAN+rVV10 relaxation of a molecule in the DFT code, with the learned potential PET-MAD choosing the steps, 2 runs (3 atoms): 35 to 133 s each on 8 vCPUs (AMD EPYC).", "r²SCAN+rVV10 single point of a molecule in the DFT code, with a search for lower electronic states, 2 runs (3 atoms): 69 to 90 s each on 8 vCPUs (AMD EPYC).", "r²SCAN+rVV10 search for saddles and their ends in the DFT code, with the learned potential PET-MAD choosing the steps, 2 runs (99 atoms): 5,628 to 8,648 s each on 32 vCPUs (AMD EPYC, AMD EPYC 9755).", "r²SCAN+rVV10 single point, with a search for lower electronic states, 20 runs (99 atoms): 1,288 to 9,225 s each on 32 vCPUs (AMD EPYC, AMD EPYC 9755, Intel Xeon, Intel Xeon 6975P-C, Intel Xeon Platinum 8488C).", "r²SCAN+rVV10 relaxation, with the learned potential PET-MAD choosing the steps, 16 runs (99 atoms): 3,140 to 15,220 s each on 32 vCPUs (AMD EPYC, AMD EPYC 9755, Intel Xeon, Intel Xeon 6975P-C, Intel Xeon Platinum 8375C).", "rev-vdW-DF2 single point, with a search for lower electronic states, 4 runs (96 to 99 atoms): 461 to 872 s each on 32 vCPUs (AMD EPYC 9755, Intel Xeon).", "RPBE single point, with a search for lower electronic states, 4 runs (96 to 99 atoms): 509 to 2,474 s each on 32 vCPUs (AMD EPYC, AMD EPYC 9755).", "rev-vdW-DF2 single point of a molecule in the DFT code, with a search for lower electronic states (3 atoms): 36 s on 8 vCPUs (AMD EPYC).", "RPBE single point of a molecule in the DFT code, with a search for lower electronic states (3 atoms): 18 s on 8 vCPUs (AMD EPYC).", "rev-vdW-DF2 single points on 2 structures in the DFT code, with a search for lower electronic states, 2 runs (99 atoms): 800 to 1,171 s each on 32 vCPUs (AMD EPYC, Intel Xeon 6975P-C).", "RPBE single points on 2 structures in the DFT code, with a search for lower electronic states, 2 runs (99 atoms): 1,674 to 3,185 s each on 32 vCPUs (AMD EPYC, AMD EPYC 9755).", "r²SCAN+rVV10 force constants by finite differences in the DFT code, 4 runs (99 atoms): 5,065 to 8,452 s each on 32 vCPUs (AMD EPYC, AMD EPYC 9755).", "r²SCAN+rVV10 force constants by finite differences in the DFT code (3 atoms): 182 s on 8 vCPUs (AMD EPYC).", "r²SCAN+rVV10 force constants by finite differences in the DFT code, 2 runs (96 atoms): 2,478 to 3,146 s each on 16 vCPUs (AMD EPYC, Intel Xeon 6975P-C)."]}